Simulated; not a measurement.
{"formula": "CsDyS4", "space_group": "P4/nbm", "property": "point defect", "of": {"defect": "Br on S's site"}, "method": {"name": "DD-RSH-CAM supercell at one k-point, with the atoms held where r²SCAN+rVV10 left them after a search in PBEsol, and corrected for its size", "program": "VASP 6.6.1, with our DFT code for the band gap and the permittivities, and pydefect 0.10.1 for the correction", "known_error": "Seventeen donors' levels were 0.19 eV from measured ones on average, but the six deeper than 0.1 eV were 0.4 off and the worst 1.7."}, "notes": ["Charges from +1 to −1 were calculated, in a supercell of 48 atoms whose images lie 11.9 Å apart. There, at one mean-value k-point, away from Γ, VASP relaxed eleven defect structures with PBEsol, and then, with r²SCAN+rVV10, the best at each charge that the defect held. A relaxation stops, often at its first step in the second functional, once it is predicted to gain under 4 meV more in the first or 8 meV in the second, and that gain is counted. One that runs out of steps may have up to 50 meV left. The size correction (after Kumagai and Oba) uses a static permittivity of 7.0 to 10.0 by axis.", "Only the nearest neighbours are listed, so longer bonds may be left out.", "The remaining notes are on the crystal's structure and ground state.", "Dy is calculated as trivalent, with its 4f electrons held in the core, so their moment and levels are left out. Its PAW file is pslibrary's, regenerated with an added f projector that was set by agreement with VASP.", "The gap in r²SCAN+rVV10 is typically 20 to 30% too narrow, by our tests."], "caution": "Some of these results are doubtful; see the notes after them.", "structure": {"origin_choice": 2, "cell": {"a": 5.931, "c": 8.568}, "sites": [["Cs", "2a", 0.25, 0.25, 0], ["Dy", "2b", 0.25, 0.25, 0.5], ["S", "8m", 0.1245, 0.8755, 0.3125]], "relaxed_in": "r²SCAN+rVV10", "starting_structure": "a calculated one from the Alexandria database"}, "values": {"host_band_gap_eV": 2.53, "stable_charges": [1, 0, -1], "transition_levels": [{"charges": "+1/0", "above_valence_band_eV": 0.96, "below_conduction_band_eV": 1.57}, {"charges": "0/-1", "above_valence_band_eV": 1.03, "below_conduction_band_eV": 1.5}]}, "ground_state": {"method": "r²SCAN+rVV10", "program": "our DFT code", "energy_above_hull_meV_per_atom": 2, "magnetic_order_without_4f_moments": "none"}, "notes_on_the_results": {"notes": ["VASP then ran DD-RSH-CAM on four of the defect's structures and on the perfect cell, with the atoms held. Those are the states that were stable in r²SCAN or might become so, and the hybrid hasn't tested any other charge. The valence-band top is the perfect cell's highest level, moved by r²SCAN's step from its k-point to the true top, and the gap of 2.5 eV is DD-RSH-CAM's by our DFT code. The 4f electrons of Dy are held in the core, so any band edge, level or trapping that they would bring is left out. DD-RSH-CAM's share of exact exchange falls from 100% at short range to 19% at long range, which is the inverse of the crystal's electronic permittivity, and is half way between at 0.4 Å.", "As the Fermi level rises through the gap, the defect's charge goes from +1 to 0, then −1. (+1/0) lies 0.96 eV above the valence-band top and 1.57 eV below the conduction-band bottom. (0/−1) lies 1.03 eV above the valence-band top and 1.50 eV below the conduction-band bottom.", "Counting from the valence-band top, the study from r²SCAN+rVV10's energies, in HSE06's gap of 2.0 eV, has (+1/0) unsettled at 0.46 eV; (0/−1) at 0.74 eV. That puts (0/−1) 1.25 eV below HSE06's conduction-band bottom. That study's energy at a charge of 0 isn't plain r²SCAN's, whose self-interaction tends to spread a carrier. The trapped hole's energy is taken from its orbital, as calculated in the same structure without that carrier.", "At a charge of +1, it has 5 S at 2.88 to 3.37 Å, 2 Dy at 2.94 Å and 1 Cs at 3.50 Å, where S had 5 S at 2.11 to 3.31 Å, 2 Dy at 2.84 Å and 1 Cs at 3.56 Å, and one S atom has moved 0.8 Å away from the defect's site. At a charge of 0, with one unpaired electron and 64% of the atoms' spin on one S, it has 3 S at 2.71 to 3.25 Å and 2 Dy at 2.92 Å, where S had 3 S at 2.11 to 3.31 Å and 2 Dy at 2.84 Å. At a charge of −1, it has 2 Dy at 2.85 Å, 5 S at 2.97 to 3.42 Å and 2 Cs at 3.42 Å, where S had 5 S at 2.11 to 3.31 Å, 2 Dy at 2.84 Å and 2 Cs at 3.56 Å, and lies 0.4 Å off the site.", "At a charge of +1, DD-RSH-CAM leaves a force of 1.0 eV/Å, net of any in the perfect cell, on an atom, so that state might gain up to some tenths of an eV by relaxing. With self-interaction taken out, the study in r²SCAN traps a hole 0.74 eV from the valence-band top, at a charge of 0. Methods can differ by half an eV or more on such a carrier, even on one structure.", "The charge 0 is stable by only 0.04 eV, which is within this method's error, so it may not be stable at all."]}, "run_times": {"this_property": ["Our DFT code, r²SCAN DFPT permittivity and Born charges with their ground state (12 atoms, 64 k-points, 64-point k-mesh for the field's response in a reduced basis, 672-point k-mesh for the sum of the electric susceptibility): 2.2 min on 16 vCPUs (Intel Xeon).", "Our DFT code, RPA@r²SCAN dielectric matrix at one q-point with its ground state (12 atoms, 2 k-points, 1,257 empty bands, 150 eV screening cutoff): 22 s on 16 vCPUs (AMD EPYC).", "Our DFT code, DD-RSH-CAM single point (12 atoms, 64 k-points): 3.1 min on 16 vCPUs (Intel Xeon).", "Our DFT code, DD-RSH-CAM's screened stand-in single point with band energies (12 atoms, 64 k-points, bands at 1 k-point): 3.2 min on 16 vCPUs (Intel Xeon).", "Our DFT code, r²SCAN single point, 2 runs (12 atoms): 5 s (36 k-points) and 10 s (150 k-points) on 4 vCPUs (AMD EPYC).", "Our DFT code, r²SCAN single point with band energies (12 atoms, 36 k-points, bands at 65 k-points): 7 s on 16 vCPUs (AMD EPYC).", "Our DFT code, r²SCAN single point with band energies, 2 runs (12 atoms): 7 s (36 k-points, bands at 17 k-points) and 8 s (64 k-points, bands at 4 k-points) on 4 vCPUs (AMD EPYC).", "Our DFT code, HSE06 single point with band energies (12 atoms, 64 k-points, bands at 1 k-point): 84 s on 16 vCPUs (AMD EPYC).", "Our DFT code, r²SCAN DFPT Γ-point phonons, permittivity and Born charges with their ground state (12 atoms, 64 k-points, 64-point k-mesh for the field's response in a reduced basis, 672-point k-mesh for the sum of the electric susceptibility): 3.4 min on 16 vCPUs (AMD EPYC).", "pydefect, finite-size charge corrections, 24 runs: 1 to 3 s each on 4 vCPUs (AMD EPYC), summing to 51 s.", "Its runs, timed or not, include those on the perfect crystal, and the semilocal search for the defect's structures."]}}